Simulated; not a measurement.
{"material": "amorphous SiO₂/largely crystalline HfO₂ with an oxide layer of 75% Sn and 25% Na", "family": "dipole layers between amorphous silica and largely crystalline hafnia", "design": {"dopant": "Na", "codopant": "Sn", "share": 75}, "added_cations_1e14_per_cm2": {"Na": 1.81, "Sn": 5.44}, "method": "Learned potentials made this structure. NEP89 quenched the two films, and PET-MAD relaxed them, and then, with every mass set to 25 u, melted the middle of the stack at 5000 K, held it at 3200 K for 4.5 ps, cooled it to 1400 K in 9 ps and then to 100 K, and relaxed it. r²SCAN at 500 eV (PAW, Γ point, dipole correction) then relaxed it for up to 12 steps, towards 0.12 eV/Å. Atoms tagged 0 stayed where the potentials put them, and those tagged 2 moved as one body. The undoped stacks' and crystalline oxides' values were calculated beforehand in the DFT code, with the same PAW files. A threshold shift is the vacuum step of a blank, which is the same stack with a layer of HfO₂, less this stack's.", "check_against_measurements": "This method missed its check: for six elements, differences between mean shifts were 0.32 V off, where 0.25 was allowed and predicting no change gives 0.44. That supports a large change's direction, and not its size. The other quantities are unchecked. No measured shift was compared for Na. No measured shift was compared for Sn.", "limits": "There is no silicon channel, gate metal or fixed charge, and the layer was put at the interface by hand. The potentials have no explicit long-range electrostatics. PET-MAD's energies favour large dipoles more than r²SCAN's do, so it probably exaggerates differences between layers. The slab's free faces can set its gap. The melt's height is fixed by an assumed volume for each oxide, which the added thickness mostly repeats.", "note": "This is one small glass. Its step scatters from glass to glass by 0.6 to 1.2 V, depending on the layer, so only the mean of many is a prediction. A state's shares are as the DFT code divides it among the atoms, and another division would give other shares.", "zero_of_the_shifts": "The blank only adds HfO₂ to HfO₂, which should shift nothing, yet its vacuum step lies 0.26 ± 0.05 V from that of the stack with no layer, for an unknown cause. So the zero of these shifts is unsure by about that much, and those from the blank were mostly more negative than the measured ones.", "threshold_shift_of_all_cells_V": {"mean": -0.454, "standard_error": 0.077, "cells": 123, "mean_from_the_stack_with_no_layer": -0.196}, "r2SCAN": {"vacuum_step_hafnia_less_silica_eV": -1.219, "slab_gap_eV": 2.107, "highest_filled_state_shares": {"Si": 0.0, "O": 0.95, "Hf": 0.03, "Sn": 0.01, "Na": 0.0}, "lowest_empty_state_shares": {"Si": 0.01, "O": 0.55, "Hf": 0.03, "Sn": 0.4, "Na": 0.0}, "threshold_shift_V": -0.873, "largest_force_left_eV_per_angstrom": 0.081, "dopants": {"Na": {"effective_coordination_number": 3.94, "oxygen_bond_angstrom": 2.387, "share_of_its_oxygens_on_Si": 0.44, "share_of_its_oxygens_on_Hf": 0.44}, "Sn": {"effective_coordination_number": 4.85, "oxygen_bond_angstrom": 2.017, "share_of_its_oxygens_on_Si": 0.36, "share_of_its_oxygens_on_Hf": 0.6}}, "Si_O_Si_bridges": 43, "oxygens_on_one_Si": 10, "O_O_bonds": 0}, "structure_from_the_learned_potentials": {"cell_angstrom": [10.5, 10.5, 29.0], "elements": "Si O Si Si Si O O O O Si O O Si O O O O O Si O O Si O O Si Si O Si O Si O O O O Si O O Si O Si O O O Si Si O Si Si Si O Si O O O Si O O O O O O O O Si O O O O O Si O O O Hf Hf Hf Hf Hf Hf O Hf O Hf O O O O O Hf Hf O O O O Hf O O O Hf O O O O O Hf O O O O Hf Hf Hf Hf O O O O O O O O Hf O Hf O O O Hf O O O O Hf O O O O Hf O Hf O O Hf O O Sn O Sn O O Sn O O O O Sn Na Sn O O Sn O O O Na", "tags": "111101100011101111100011001001100010010001111001001111000110010000110111121221211111212122211222211112121211212212112211112112211122112222221222111111111111111111111", "positions_angstrom": [[9.172, 8.589, 11.842], [8.669, 10.125, 11.811], [6.588, 7.89, 12.012], [2.113, 6.962, 9.432], [8.864, 7.868, 6.408], [9.64, 1.934, 12.613], [1.204, 5.652, 9.769], [5.533, 2.681, 6.746], [7.373, 4.471, 6.106], [2.384, 2.802, 8.961], [1.651, 10.193, 12.031], [9.459, 4.239, 10.363], [4.972, 5.257, 11.83], [10.433, 10.126, 8.637], [3.103, 9.842, 9.738], [8.945, 1.325, 9.886], [9.357, 8.047, 10.299], [3.423, 1.884, 9.758], [8.008, 7.524, 9.496], [9.747, 3.645, 5.457], [7.304, 3.575, 8.55], [9.928, 2.061, 5.837], [5.568, 6.678, 12.277], [10.415, 8.556, 12.866], [4.35, 5.27, 8.866], [6.373, 3.944, 7.256], [1.974, 7.762, 10.847], [0.784, 9.171, 7.625], [3.167, 4.187, 8.746], [2.3, 4.233, 13.142], [1.938, 8.649, 14.285], [6.188, 0.344, 5.727], [8.029, 0.079, 7.572], [1.421, 7.861, 8.31], [0.568, 4.382, 10.574], [2.064, 2.247, 7.498], [4.922, 0.519, 8.08], [6.478, 2.715, 12.901], [10.311, 8.581, 6.488], [8.949, 4.845, 6.239], [3.718, 6.763, 8.945], [1.941, 5.018, 14.52], [8.115, 7.521, 12.466], [8.496, 4.582, 9.1], [4.249, 0.516, 9.568], [1.906, 10.106, 6.941], [2.13, 1.106, 6.365], [8.704, 1.216, 11.492], [5.07, 1.144, 6.58], [5.334, 5.141, 7.597], [2.626, 9.212, 11.153], [3.906, 10.429, 14.661], [5.249, 0.408, 10.812], [7.768, 5.934, 9.586], [7.746, 10.481, 5.967], [3.649, 1.097, 5.781], [9.071, 6.394, 5.733], [5.122, 5.018, 10.251], [0.981, 4.486, 12.151], [9.815, 1.931, 7.466], [0.899, 1.515, 5.366], [2.699, 2.712, 13.39], [9.45, 4.824, 7.796], [9.256, 0.728, 8.405], [8.181, 7.773, 7.893], [7.981, 8.925, 5.527], [5.282, 1.734, 13.425], [7.268, 1.94, 11.761], [8.751, 1.072, 5.25], [0.99, 9.678, 13.457], [6.756, 8.161, 10.367], [1.116, 3.021, 9.904], [2.107, 7.043, 16.421], [7.103, 9.141, 23.321], [5.518, 7.51, 18.175], [8.853, 6.557, 22.222], [5.351, 1.305, 22.22], [3.726, 4.938, 19.614], [5.351, 6.554, 22.223], [3.835, 8.868, 12.143], [7.248, 4.89, 19.548], [10.448, 6.463, 18.213], [8.823, 2.175, 17.619], [7.236, 8.84, 18.035], [1.85, 10.436, 23.691], [9.032, 3.82, 19.108], [0.106, 5.148, 21.743], [3.97, 6.092, 17.896], [0.102, 9.144, 23.322], [1.851, 6.555, 22.227], [0.098, 10.398, 21.738], [1.805, 1.033, 20.059], [1.291, 4.338, 17.644], [3.6, 10.393, 21.736], [0.102, 3.892, 23.324], [7.103, 2.418, 21.932], [1.849, 2.742, 23.747], [5.373, 6.298, 20.041], [8.828, 7.681, 18.628], [3.625, 1.089, 18.274], [8.807, 6.232, 20.138], [8.853, 7.993, 23.749], [1.909, 3.712, 19.94], [5.351, 10.434, 23.693], [7.106, 10.207, 19.647], [0.103, 7.674, 21.932], [2.183, 2.191, 16.258], [9.592, 3.147, 16.019], [8.85, 10.434, 23.696], [3.446, 10.124, 19.634], [8.853, 1.306, 22.222], [3.602, 9.141, 23.32], [0.015, 10.362, 19.627], [1.852, 7.995, 23.75], [5.364, 0.983, 20.13], [7.052, 1.108, 18.186], [7.104, 10.391, 21.736], [3.601, 7.668, 21.934], [5.166, 9.012, 19.485], [7.198, 6.31, 18.1], [1.73, 9.014, 19.927], [5.321, 2.209, 18.464], [0.101, 2.426, 21.929], [1.976, 2.377, 18.304], [8.808, 9.01, 20.083], [7.103, 7.668, 21.933], [8.849, 5.184, 23.694], [3.584, 1.93, 15.025], [8.805, 1.015, 20.064], [2.893, 9.158, 17.71], [5.352, 2.742, 23.746], [3.598, 5.141, 21.74], [0.284, 4.906, 19.49], [3.756, 3.592, 18.023], [7.099, 5.142, 21.738], [3.601, 2.419, 21.933], [5.35, 5.183, 23.696], [3.6, 3.89, 23.324], [8.853, 2.742, 23.749], [1.849, 1.307, 22.218], [5.272, 1.908, 16.266], [5.352, 7.993, 23.747], [7.102, 3.89, 23.322], [1.852, 5.185, 23.703], [7.363, 3.066, 14.254], [4.894, 10.398, 12.725], [4.368, 4.232, 15.315], [9.561, 1.742, 14.625], [5.075, 8.185, 16.295], [8.436, 0.872, 15.995], [3.254, 8.725, 15.767], [5.89, 4.125, 12.493], [1.984, 6.299, 19.883], [0.478, 0.344, 14.406], [0.11, 1.41, 18.166], [6.198, 3.6, 15.785], [1.293, 6.776, 13.14], [1.546, 7.726, 18.334], [10.38, 8.984, 18.064], [6.342, 9.152, 13.004], [2.728, 5.075, 16.421], [5.541, 3.741, 19.81], [3.443, 5.104, 12.329], [6.957, 3.628, 17.577], [6.581, 10.158, 16.167]]}, "structure_after_r2SCAN": {"cell_angstrom": [10.5, 10.5, 29.0], "elements": "Si O Si Si Si O O O O Si O O Si O O O O O Si O O Si O O Si Si O Si O Si O O O O Si O O Si O Si O O O Si Si O Si Si Si O Si O O O Si O O O O O O O O Si O O O O O Si O O O Hf Hf Hf Hf Hf Hf O Hf O Hf O O O O O Hf Hf O O O O Hf O O O Hf O O O O O Hf O O O O Hf Hf Hf Hf O O O O O O O O Hf O Hf O O O Hf O O O O Hf O O O O Hf O Hf O O Hf O O Sn O Sn O O Sn O O O O Sn Na Sn O O Sn O O O Na", "tags": "111101100011101111100011001001100010010001111001001111000110010000110111121221211111212122211222211112121211212212112211112112211122112222221222111111111111111111111", "positions_angstrom": [[9.332, 8.511, 11.788], [8.807, 10.039, 11.754], [6.757, 7.759, 12.065], [2.107, 6.923, 9.398], [8.864, 7.868, 6.408], [9.912, 1.796, 12.526], [1.165, 5.628, 9.677], [5.533, 2.681, 6.746], [7.373, 4.471, 6.106], [2.384, 2.802, 8.961], [1.975, 10.079, 11.996], [9.449, 4.216, 10.364], [5.057, 5.192, 11.796], [10.433, 10.126, 8.637], [3.224, 9.758, 9.675], [9.005, 1.326, 9.871], [9.449, 7.964, 10.249], [3.391, 1.845, 9.762], [8.062, 7.49, 9.488], [9.747, 3.645, 5.457], [7.304, 3.575, 8.55], [9.928, 2.061, 5.837], [5.83, 6.484, 12.375], [10.579, 8.496, 12.804], [4.35, 5.27, 8.866], [6.373, 3.944, 7.256], [2.034, 7.693, 10.814], [0.784, 9.171, 7.625], [3.167, 4.187, 8.746], [2.378, 4.237, 12.991], [2.129, 8.384, 14.114], [6.188, 0.344, 5.727], [8.029, 0.079, 7.572], [1.421, 7.861, 8.31], [0.561, 4.374, 10.522], [2.064, 2.247, 7.498], [4.922, 0.519, 8.08], [6.594, 2.629, 12.819], [10.311, 8.581, 6.488], [8.949, 4.845, 6.239], [3.718, 6.763, 8.945], [1.966, 4.851, 14.431], [8.311, 7.443, 12.483], [8.501, 4.563, 9.095], [4.267, 0.511, 9.552], [1.906, 10.106, 6.941], [2.13, 1.106, 6.365], [8.878, 1.133, 11.469], [5.07, 1.144, 6.58], [5.334, 5.141, 7.597], [2.844, 9.045, 11.072], [4.019, 10.267, 14.448], [5.328, 0.442, 10.752], [7.782, 5.914, 9.58], [7.746, 10.481, 5.967], [3.649, 1.097, 5.781], [9.071, 6.394, 5.733], [5.189, 5.083, 10.208], [1.025, 4.451, 12.071], [9.815, 1.931, 7.466], [0.899, 1.515, 5.366], [2.869, 2.71, 13.168], [9.45, 4.824, 7.796], [9.256, 0.728, 8.405], [8.181, 7.773, 7.893], [7.981, 8.925, 5.527], [5.489, 1.562, 13.36], [7.469, 1.851, 11.765], [8.751, 1.072, 5.25], [1.259, 9.51, 13.345], [6.859, 8.111, 10.438], [1.088, 3.006, 9.856], [2.269, 6.849, 16.17], [7.314, 8.954, 22.985], [5.735, 7.322, 17.864], [9.064, 6.37, 21.886], [5.562, 1.118, 21.884], [3.921, 4.756, 19.325], [5.562, 6.368, 21.887], [4.136, 8.662, 11.937], [7.419, 4.722, 19.233], [10.641, 6.289, 17.889], [8.988, 1.998, 17.41], [7.442, 8.662, 17.693], [2.061, 10.249, 23.355], [9.22, 3.636, 18.832], [0.317, 4.961, 21.407], [4.164, 5.934, 17.62], [0.314, 8.957, 22.986], [2.062, 6.368, 21.891], [0.31, 10.211, 21.402], [2.011, 0.839, 19.734], [1.442, 4.169, 17.407], [3.811, 10.206, 21.4], [0.314, 3.705, 22.988], [7.314, 2.231, 21.596], [2.061, 2.555, 23.411], [5.616, 6.11, 19.708], [9.029, 7.501, 18.306], [3.802, 0.92, 17.95], [9.0, 6.055, 19.8], [9.064, 7.806, 23.413], [2.106, 3.531, 19.665], [5.562, 10.247, 23.356], [7.296, 10.022, 19.303], [0.314, 7.487, 21.596], [2.328, 2.149, 15.976], [9.823, 3.022, 15.852], [9.061, 10.247, 23.36], [3.667, 9.947, 19.309], [9.064, 1.119, 21.886], [3.814, 8.954, 22.984], [0.228, 10.172, 19.295], [2.063, 7.808, 23.414], [5.559, 0.781, 19.793], [7.212, 0.923, 17.842], [7.315, 10.204, 21.4], [3.812, 7.481, 21.598], [5.387, 8.823, 19.167], [7.402, 6.124, 17.75], [1.945, 8.832, 19.622], [5.499, 2.036, 18.156], [0.313, 2.239, 21.593], [2.146, 2.202, 18.029], [9.022, 8.839, 19.741], [7.314, 7.481, 21.597], [9.06, 4.997, 23.358], [3.711, 1.79, 14.743], [8.999, 0.847, 19.679], [3.149, 8.947, 17.426], [5.563, 2.555, 23.41], [3.809, 4.954, 21.404], [0.461, 4.73, 19.189], [3.921, 3.445, 17.723], [7.311, 4.955, 21.402], [3.812, 2.232, 21.597], [5.561, 4.996, 23.36], [3.812, 3.703, 22.988], [9.065, 2.556, 23.413], [2.06, 1.12, 21.882], [5.374, 1.891, 16.0], [5.563, 7.806, 23.411], [7.313, 3.703, 22.986], [2.063, 4.998, 23.367], [7.463, 3.158, 14.105], [5.073, 10.254, 12.593], [4.52, 4.28, 15.05], [9.965, 1.597, 14.516], [5.314, 7.926, 15.946], [8.687, 0.715, 15.715], [3.502, 8.491, 15.505], [5.829, 3.893, 12.29], [2.179, 6.125, 19.579], [0.859, 0.189, 14.341], [0.317, 1.217, 17.855], [6.283, 3.615, 15.598], [0.622, 6.62, 14.295], [1.751, 7.544, 18.055], [10.607, 8.802, 17.729], [6.507, 9.033, 13.053], [2.912, 4.872, 16.221], [5.708, 3.554, 19.522], [3.519, 5.157, 12.259], [7.133, 3.476, 17.345], [6.937, 9.816, 15.679]]}, "run_times": ["melt and quench of 2 cells with the learned potential PET-MAD, 64 runs (165 atoms): 2,116 to 9,102 s each on 4 vCPUs (AMD EPYC, Intel Xeon).", "r²SCAN relaxation, 128 runs (165 atoms): 138 to 1,027 s each on 16 vCPUs (AMD EPYC, Intel Xeon).", "HSE06 single point, 4 runs (165 atoms): 750 to 912 s each on 16 vCPUs (Intel Xeon)."]}